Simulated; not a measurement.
{"formula": "Y4AuC2S", "space_group": "P-6m2", "property": "electric field gradients and quadrupole couplings", "method": {"name": "r²SCAN", "program": "dft", "known_error": "These runs use's own PAW data, which differ from the ground state's."}, "notes": ["The gradients are for atoms at rest. Vzz is the tensor's principal value of largest size. A coupling is the size of eQVzz/h, for the isotope's tabulated quadrupole moment Q (Stone, IAEA, INDC(NDS)-0833, 2021). A site's number counts its element's sites in the structure's order.", "Spin–orbit coupling is left out, which can move the gradients at and beside Au. In our tests it moved some heavy elements' by next to nothing, and Bi's in Bi₂Se₃ by over half."], "caution": "Some of these results are doubtful; see the notes after them.", "structure": {"cell": {"a": 3.707, "c": 13.335}, "sites": [["Y", "2g", 0, 0, 0.3596], ["Y", "2h", "1/3", "2/3", 0.1597], ["Au", "1a", 0, 0, 0], ["C", "2i", "2/3", "1/3", 0.2578], ["S", "1d", "1/3", "2/3", 0.5]], "relaxed_in": "r²SCAN", "starting_structure": "a calculated one from the Open Quantum Materials Database"}, "values": {"sites": {"Y1": {"Vzz_1e21_V_per_m2": -0.01}, "Y2": {"Vzz_1e21_V_per_m2": 1.1, "asymmetry": 0.0}, "Au": {"Vzz_1e21_V_per_m2": 32.4, "asymmetry": 0.0, "Vzz_axis": "along c", "isotope": "197Au", "quadrupole_coupling_size_MHz": 428, "highest_NQR_line_MHz": 214}, "C": {"Vzz_1e21_V_per_m2": 0.47, "asymmetry": 0.0}, "S": {"Vzz_1e21_V_per_m2": 1.74, "asymmetry": 0.0, "isotope": "33S", "quadrupole_coupling_size_MHz": 2.91, "highest_NQR_line_MHz": 1.46}}}, "ground_state": {"method": "r²SCAN", "program": "dft", "energy_above_hull_meV_per_atom": 57, "magnetic_order": "none"}, "notes_on_the_results": {"notes": ["By Löwdin's projections in the DFT code, Au's d orbitals hold 9.67 electrons, and dxy + dx²−y² − (dxz + dyz)/2 − dz² is +0.04, with z along the axis of Vzz. These counts move charge from anions to cations, so they compare only between sites with like neighbours, and to about 0.03 electron. A positive imbalance makes Vzz more positive, but uneven p orbitals, which aren't counted, often outweigh it.", "The gradient at Au is less sure than the known error says. Those of linear gold(I) were 11 to 38% too small, and those of square-planar gold(III) up to 1.9 mm/s off, most of all where the measured one is near zero.", "At Y1, Y2, C and S, a coarser mesh of k-points may change the gradient by up to a quarter, or by 0.04 × 10²¹ V/m² where it is small.", "At Y1 the asymmetry comes out as 0.00. Only Vzz is given as a value, and it shows only that the gradient is near zero, since in a metal so small a one may be mostly the k-mesh's noise."]}, "run_times": {"this_property": ["r²SCAN single point with electric field gradients (8 atoms, 2,904 k-points): 48 s on 4 vCPUs (Intel Xeon).", "r²SCAN single point with electric field gradients on a coarser k-mesh as a check (8 atoms, 1,445 k-points): 40 s on 4 vCPUs (Intel Xeon).", "r²SCAN single point (8 atoms, 676 k-points): 18 s on 4 vCPUs (AMD EPYC).", "Together these used 7.1 vCPU-minutes."]}}